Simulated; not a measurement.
{"formula": "CaAu4Al8Si", "space_group": "P4mm", "property": "relaxed structure and formation energy", "method": {"name": "r²SCAN", "program": "our DFT code", "known_error": "On alloys and other crystals with few anions or none in our tests, it missed measured formation enthalpies by 0.05 eV per atom and volumes by 1.5% on average. Its competing phases and elements may have used one too. Put on one zero, their energies agreed within 0.13 meV per atom in nine of ten, but about one magnetic run in fifty ended in another state."}, "notes": ["A learned potential took the relaxation's first steps, and DFT finished it. No distortion of lower symmetry was looked for, except any that an order of spins or orbitals brings, so the crystal may be unstable against one.", "The values with spin–orbit coupling rest on a further run, with no atom moved. All the others leave it out. In our tests on six compounds, our DFT code and VASP differed by 0.01 eV per atom on average in the coupling's effect on the formation energy.", "The hull is built from a list of measured and predicted phases of these elements, in the same method. Most of those were relaxed by a learned potential and then loosely by DFT, which in a few left the potential's cell as it was.", "In our tests the cohesive energies of 22 transition metals missed by 0.4 eV per atom on average, and a compound carries its elements' errors in proportion.", "The states at the Fermi level are averaged over about 0.1 eV.", "A label such as Au1 counts that element's sites, in the structure's order.", "The formation energy is relative to fcc Ca, fcc Au, fcc Al and diamond Si."], "structure": {"cell": {"a": 4.229, "c": 14.501}, "sites": [["Ca", "1a", 0, 0, 0], ["Au", "1a", 0, 0, 0.2881], ["Au", "1a", 0, 0, 0.7046], ["Au", "1b", 0.5, 0.5, 0.4966], ["Au", "1b", 0.5, 0.5, 0.9128], ["Al", "2c", 0.5, 0, 0.1878], ["Al", "2c", 0.5, 0, 0.3927], ["Al", "2c", 0.5, 0, 0.6021], ["Al", "2c", 0.5, 0, 0.809], ["Si", "1b", 0.5, 0.5, 0.0821]], "relaxed_in": "r²SCAN", "before_relaxation": {"source": "a calculated one, made by putting other elements into a structure from the Materials Project or the Crystallography Open Database and relaxing it with the learned potential PET-OMat", "space_group": "P4mm", "cell": {"a": 4.241, "c": 14.64}, "sites": [["Ca", "1a", 0, 0, 0], ["Au", "1a", 0, 0, 0.2875], ["Au", "1a", 0, 0, 0.704], ["Au", "1b", 0.5, 0.5, 0.4955], ["Au", "1b", 0.5, 0.5, 0.9122], ["Al", "2c", 0.5, 0, 0.1859], ["Al", "2c", 0.5, 0, 0.3927], ["Al", "2c", 0.5, 0, 0.5999], ["Al", "2c", 0.5, 0, 0.8089], ["Si", "1b", 0.5, 0.5, 0.081]]}}, "values": {"formation_energy_eV_per_atom": -0.522, "energy_above_hull_meV_per_atom": 13, "cohesive_energy_eV_per_atom": 4.03, "band_gap_eV": 0.0, "states_at_fermi_level_per_eV_per_atom": 0.27, "unenhanced_sommerfeld_coefficient_mJ_per_K2_per_mol_of_atoms": 0.64, "density_g_per_cm3": 6.86, "volume_Å3_per_atom": 18.52, "magnetic_order": "none", "formation_energy_with_spin_orbit_eV_per_atom": -0.56, "band_gap_with_spin_orbit_eV": 0.0, "states_at_fermi_level_with_spin_orbit_per_eV_per_atom": 0.26, "dimensions_of_bonding": 3, "is_polar": true, "nearest_neighbours_Å": {"Au–Si": 2.46, "Au–Al": 2.57, "Ca–Si": 3.22}, "neighbours": {"Ca": "4 Si at 3.22 Å, 4 Au at 3.25 Å and 8 Al (4 at 3.45 and 4 at 3.48 Å)", "Au1, Au2 and Au3": "8 Al at 2.57 to 2.61 Å [cube]", "Au4": "1 Si at 2.46 Å, 4 Al at 2.59 Å and 4 Ca at 3.25 Å", "Al1": "2 Au at 2.57 Å, 2 Si at 2.61 Å, 5 Al (1 at 2.97 and 4 at 2.99 Å) and 2 Ca at 3.45 Å", "Al2 and Al3": "4 Au at 2.58 to 2.61 Å and 6 Al at 2.97 to 3.04 Å", "Al4": "4 Au (2 at 2.59 and 2 at 2.60 Å), 5 Al (4 at 2.99 and 1 at 3.00 Å) and 2 Ca at 3.48 Å", "Si": "1 Au at 2.46 Å, 4 Al at 2.61 Å and 4 Ca at 3.22 Å"}, "lowest_mixture_of_other_formulas": [{"formula": "CaAu2Al4Si", "space_group": "P4/nmm", "share_of_atoms": 0.571, "formation_energy_eV_per_atom": -0.569, "structure_is_by_analogy": true}, {"formula": "AuAl2", "space_group": "Fm-3m", "share_of_atoms": 0.429, "formation_energy_eV_per_atom": -0.483, "structure_is_from": "the Materials Project"}], "energy_above_that_mixture_meV_per_atom": 10}, "notes_on_the_results": {"notes": ["The crystal lies 13 meV per atom above another structure of this formula, one built by analogy with a form of SmAu₄Al₈Si, in space group I4/mmm. That structure has a formation energy of −0.535 eV per atom and 18.5 Å³ per atom, and is listed with 28 atoms in its primitive cell. On its own mesh of k-points, that structure's gap is zero in r²SCAN.", "No moments survive from a start with parallel spins."]}, "run_times": {"relaxation_and_ground_state": ["The learned potential PET-MAD, first guess at the structure, which DFT may not use (14 atoms): 12 s on 4 vCPUs (AMD EPYC).", "Our DFT code, r²SCAN single point, 4 runs (14 atoms): from 14 s (144 k-points, light settings) to 39 s (392 k-points) on 4 vCPUs (AMD EPYC), summing to 1.7 min.", "Our DFT code, r²SCAN relaxation, 2 runs (14 atoms): 11 s (243 k-points, 5 steps) and 19 s (392 k-points, 4 steps) on 16 vCPUs (AMD EPYC).", "Our DFT code, r²SCAN single point with band energies (14 atoms, 243 k-points, bands at 103 k-points): 19 s on 16 vCPUs (AMD EPYC).", "Our DFT code, r²SCAN single point with density of states (14 atoms, 98 k-points, 784-point k-mesh for the density of states): 15 s on 16 vCPUs (AMD EPYC).", "Our DFT code, r²SCAN+SOC single point with density of states (14 atoms, 98 k-points, 784-point k-mesh for the density of states): 59 s on 16 vCPUs (AMD EPYC).", "Together these used 40 vCPU-minutes."]}}